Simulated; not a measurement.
{"formula": "Sm2Re3Si5", "space_group": "P4/mnc", "property": "Bader charges", "method": {"name": "r²SCAN, with Bader's analysis of the density", "program": "our DFT code", "known_error": "In our tests on ten compounds of lanthanides with 4f in the core, our DFT code's charge on the lanthanide was 0.03 to 0.08 e higher than VASP's, and no other element's differed by more."}, "notes": ["Sites are numbered by element in the order of the structure's list, and are given only where an element's atoms differ by 0.05 e or more.", "A Bader charge is not an oxidation state: in a salt it's usually smaller, and in an alloy it also counts how the atoms share the space.", "Our own script averages the atoms' charges, and gives any maximum of the density on a bond between two like atoms of a non-metal or metalloid to those atoms.", "Electrons between the atoms, as in an electride, count as an atom's unless the density has a maximum there.", "The values leave out spin–orbit coupling.", "The remaining notes are on the crystal's structure and ground state.", "Sm is calculated as trivalent, with its 4f electrons held in the core, so their moment and levels are left out. Its PAW file is pslibrary's, regenerated with an added f projector that was set by agreement with VASP.", "The ground state's values with spin–orbit coupling are our DFT code's without it, plus the changes that VASP finds in r²SCAN, since our DFT code can't add it with our PAW files that hold 4f electrons in the core."], "structure": {"cell": {"a": 10.979, "c": 5.622}, "sites": [["Sm", "8h", 0.0777, 0.2371, 0], ["Re", "4d", 0, 0.5, 0.25], ["Re", "8h", 0.3519, 0.625, 0], ["Si", "4e", 0, 0, 0.2593], ["Si", "8g", 0.1716, 0.6716, 0.25], ["Si", "8h", 0.1845, 0.4759, 0]], "relaxed_in": "r²SCAN", "starting_structure": "a calculated one from the Materials Project"}, "values": {"mean_charges_e": {"Sm": 1.52, "Re": -0.78, "Si": -0.14}, "charges_of_unlike_sites_e": {"Re1": -0.73, "Re2": -0.8, "Si1": -0.39, "Si2": -0.14, "Si3": -0.02}, "mean_basin_volumes_Å3": {"Sm": 17.3, "Re": 19.6, "Si": 15.2}}, "ground_state": {"method": "r²SCAN", "program": "our DFT code", "energy_above_hull_meV_per_atom": 0, "magnetic_order_without_4f_moments": "none"}, "run_times": {"this_property": ["Our DFT code, r²SCAN single point with Bader charges (40 atoms, 160 k-points): 86 s on 16 vCPUs (AMD EPYC)."]}}